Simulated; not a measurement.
{"formula": "Sc2VIr5B2", "space_group": "P4/mbm", "property": "surface energy and work function", "of": {"face": "(1 1 0)", "termination": "half a plane of V, with ScIr2 at 0.98 Å beneath it as cut"}, "method": {"name": "r²SCAN on a slab", "program": "dft", "known_error": "In our r²SCAN tests on four faces of Fe and Ni, work functions were 0.25 to 1.0 eV too low, and Fe's mean surface energy matched measurement; other magnets' are untested."}, "notes": ["Those differ slightly, which adds to the error of any difference between the runs, and can by itself fail a check.", "The slab was started in the crystal's magnetic order, and no other was tried at the face.", "The surface stress is rough: in our test on one face of a metal, it went from 0.8 to 1.9 N/m with the mesh and the thickness.", "The moments are sizes, for each element's outermost atoms, however deep those lie. Each is within a sphere whose radius is about 0.4 of its atom's shortest bond, so a change in that bond at the face changes the value by that alone.", "The cut leaves half of one plane on each side, and a face that ends in a whole plane can have very different values.", "The slab is bare and stoichiometric. A learned potential (PET-OMat) chose its cut and starting positions, from which r²SCAN relaxed it. A reconstruction may have been missed, and no other thickness was tried.", "The values leave out spin–orbit coupling.", "The remaining notes are on the crystal's structure and ground state.", "r²SCAN can give a metal moments that are too large, or that the real one lacks, and can choose the wrong order."], "structure": {"cell": {"a": 9.37, "c": 3.065}, "sites": [["Sc", "4g", 0.1765, 0.6765, 0], ["V", "2a", 0, 0, 0], ["Ir", "2c", 0, 0.5, 0.5], ["Ir", "8j", 0.0706, 0.2184, 0.5], ["B", "4g", 0.3775, 0.8775, 0]], "relaxed_in": "r²SCAN", "starting_structure": "a measured one from the Crystallography Open Database", "slab": {"atoms": 40, "thickness_A": 13.3, "surface_cell": {"a": 3.06, "b": 13.25, "gamma": 90.0}}}, "values": {"surface_energy_J_per_m2": 2.58, "work_function_eV": 4.13, "tensile_surface_stress_averaged_over_directions_N_per_m": 4.8, "outer_atoms_move_out_from_slab_middle_A": {"V": -0.01}, "moment_within_spheres_of_topmost_atoms_μB": {"V": 1.99}, "their_moment_within_spheres_in_the_crystal_μB": {"V": 1.17}}, "ground_state": {"method": "r²SCAN", "program": "dft", "energy_above_hull_meV_per_atom": 19, "magnetic_order": "antiferromagnetic"}, "notes_on_the_results": {"notes": ["The cut breaks 19.7 Sc–Ir (2.85 Å), 19.7 V–Ir (2.64 Å), 9.8 Ir–Ir (3.04 Å), 9.8 Sc–V (3.45 Å) and 4.9 Sc–B (2.66 Å) bonds per nm², for the two new faces together.", "Another cut of this face gives 2.64 J/m², as the mean of its two sides."]}, "run_times": {"this_property": ["The learned potential PET-OMat, first guess at the structure, which DFT may not use (20 atoms): 10 s on 4 vCPUs (AMD EPYC).", "The learned potential PET-OMat, screening and relaxations of candidate slabs, 4 runs: from 62 s (at most 111 atoms, 2 faces) to 2.1 min (at most 96 atoms, 1 face) on 16 vCPUs, summing to 6.3 min.", "r²SCAN relaxation in a fixed cell, 2 runs (100 atoms, 12 k-points, spin-polarised, cell with vacuum, 7 steps): 19 to 29 s each on one H100 GPU.", "r²SCAN single point (100 atoms, 30 k-points, spin-polarised, cell with vacuum): 2.7 min on one H100 GPU.", "r²SCAN single point (20 atoms, 930 k-points, spin-polarised): 8 s on one H100 GPU.", "r²SCAN single point (100 atoms, 30 k-points, spin-polarised, cell with vacuum): 8.7 min on 32 vCPUs (Intel Xeon).", "r²SCAN single point (20 atoms, 756 k-points, spin-polarised): 1.7 min on 16 vCPUs (Intel Xeon 6975P-C).", "r²SCAN relaxation in a fixed cell, 3 runs (40 atoms, spin-polarised, cell with vacuum): from 1.8 min (36 k-points, 7 steps) to 13 min (48 k-points, 6 steps) on 16 vCPUs, summing to 18 min.", "r²SCAN single point, 6 runs (spin-polarised): from 31 s (20 atoms, 900 k-points) to 13 min (80 atoms, 54 k-points, cell with vacuum) on 16 vCPUs, summing to 29 min.", "r²SCAN relaxation in a fixed cell (80 atoms, 24 k-points, spin-polarised, cell with vacuum, 7 steps): 2.9 h on 16 vCPUs (Intel Xeon).", "Together these used 66 vCPU-hours and 3.6 min of an H100.", "These runs were for 6 cuts of its faces together."]}}